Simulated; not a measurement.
{"material": "amorphous Co₇₄B₁₉C₇", "nominal_atomic_percent": {"B": 19.0, "C": 7.0, "Co": 74.0}, "how_its_cells_were_made": "The learned potential PET-OMat-S 1.0 cooled 4 melts of about 100 atoms (starting temperature 2400 to 2500 K) at 67 to 69 K/ps, with its pressure corrected to DFT's, to 45% of their starting temperature, and then to 300 K in a few ps. VASP, in r²SCAN at one k-point, with collinear spin from a ferromagnetic start, then relaxed each glass's atoms and volume at 0 K. So fast a quench leaves more disorder than a real glass has, and the composition may really crystallise or unmix.", "cell": "Number 3 of 4. One cell's values scatter about the glass's.", "atoms_in_the_cell": {"B": 19, "C": 7, "Co": 73}, "structure": {"method": "A learned potential's quench, relaxed in r²SCAN by VASP.", "cubic_cell_side_angstrom": 9.751, "positions_angstrom": {"B": [[2.71, 4.85, 8.23], [8.8, 5.96, 1.79], [8.43, 3.88, 6.53], [5.82, 0.45, 9.34], [3.12, 5.37, 5.07], [7.35, 2.48, 6.12], [4.0, 3.58, 5.13], [5.66, 2.16, 8.63], [8.47, 0.75, 1.47], [1.8, 1.74, 3.56], [5.52, 1.55, 2.89], [0.43, 6.69, 6.88], [2.74, 7.25, 0.47], [5.62, 8.22, 4.77], [8.67, 9.71, 7.36], [6.02, 3.45, 0.03], [2.82, 0.67, 6.24], [8.97, 3.06, 9.25], [3.45, 3.09, 0.99]], "C": [[0.55, 4.55, 4.82], [5.55, 4.82, 2.78], [1.2, 7.84, 3.45], [7.57, 5.68, 8.62], [8.14, 3.37, 3.11], [1.08, 2.72, 6.88], [1.6, 4.9, 2.1]], "Co": [[0.89, 0.82, 1.88], [6.85, 8.76, 6.34], [7.65, 4.71, 0.44], [2.89, 2.68, 6.69], [1.4, 8.85, 0.27], [7.33, 1.75, 0.16], [5.01, 4.95, 1.0], [3.62, 7.39, 4.54], [6.51, 9.64, 1.56], [2.45, 1.43, 0.09], [2.06, 3.61, 4.37], [5.32, 2.67, 6.61], [4.99, 1.86, 0.85], [6.31, 3.08, 4.43], [4.25, 3.37, 2.92], [1.78, 3.07, 1.98], [1.43, 6.41, 8.74], [0.29, 4.7, 0.59], [9.54, 0.89, 9.44], [9.19, 4.9, 8.08], [1.47, 4.71, 6.58], [7.14, 6.79, 5.01], [3.9, 1.62, 4.66], [2.7, 8.37, 2.27], [5.8, 5.02, 8.37], [0.1, 9.53, 3.76], [3.21, 5.69, 2.85], [7.39, 8.82, 3.74], [1.37, 6.4, 4.68], [5.52, 6.92, 3.16], [5.07, 5.18, 4.57], [7.3, 3.3, 8.08], [4.01, 3.36, 8.83], [3.97, 6.45, 8.78], [6.86, 0.98, 7.51], [1.33, 3.25, 8.71], [9.11, 7.14, 3.47], [4.0, 9.43, 0.45], [1.06, 1.45, 5.41], [6.66, 4.79, 6.2], [9.73, 4.61, 3.04], [9.08, 2.71, 1.53], [4.09, 4.77, 6.79], [4.8, 9.31, 3.26], [6.54, 3.25, 2.04], [6.07, 0.8, 4.99], [3.29, 1.13, 2.32], [4.28, 9.13, 6.01], [9.07, 8.66, 1.51], [8.91, 6.84, 9.69], [4.69, 7.46, 1.18], [8.94, 3.11, 4.79], [9.0, 5.55, 5.64], [9.17, 2.1, 7.26], [7.25, 7.27, 1.75], [2.79, 6.78, 6.71], [2.87, 8.58, 8.19], [7.96, 7.02, 7.42], [5.22, 6.87, 6.51], [2.67, 4.95, 0.52], [8.42, 0.72, 5.43], [4.1, 0.96, 7.97], [7.38, 5.19, 3.25], [1.58, 8.67, 6.08], [6.36, 6.96, 9.43], [9.1, 8.15, 5.68], [1.08, 6.7, 1.75], [2.44, 9.56, 4.19], [7.76, 1.42, 3.21], [7.66, 9.02, 9.1], [5.33, 8.59, 8.22], [1.47, 0.79, 7.78], [0.19, 8.4, 8.08]]}}, "density": {"method": "The volume that VASP's r²SCAN gave after the learned potential's quench.", "known_error": "Against 31 measured amorphous metals it was 3% high on average, and its root-mean-square error in a change was 9%.", "g_per_cm3": 8.22}}